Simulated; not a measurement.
{"series": "Core levels after adsorption of W(NtBu)2(NMe2)2 on α-cristobalite SiO₂(101)", "what_changes": "how the surface is ended", "about": "These values are gathered from the members' own records, and the series may have further members that aren't given here. A pair of members is compared in the methods that have both. The methods disagree on it if two put it in opposite orders, each by more than any stated margin, and it's otherwise too close to tell if one is within that margin. Signs are counted likewise. A percentage is null where the mean size is within the margin. Agreement between methods doesn't show that they're right.", "quantities": [{"quantity": "W 4f7/2 binding energy from the clean face's vacuum level, in eV", "methods_and_checks": ["Plane-wave PAW DFT in VASP 6.6.1, as the difference of total energies with and without a core hole, corrected on a surface for the hole's periodic images. Each functional takes the same structure, which r²SCAN+rVV10 in our DFT code relaxed, mostly from a learned potential's proposal. Each element's binding energies are tied to one measured line, so the functionals' agreement on their size shows little, and it's their changes between members that test them. The runs have a frozen core, and on our test molecules r²SCAN's 2p shifts of Al, Si, P and S were on average 6 to 7% larger than all-electron PySCF's, by up to 0.6 eV, and some metals' were off by as large a share or more. A small shift whose initial- and final-state parts nearly cancel can be off by a larger one. A member with unlike atoms of an element gives the sort that its note names. Unless the quantity names an element, that atom can be of another element from one member to the next, as the one that binds comes first. Outside metals each face has its own zero, its vacuum level, so a change of binding energy between faces includes that of their potentials, and spectra wouldn't show it as it stands. Members can differ in their site and coverage, and their own records have the known errors."], "members": [{"member": "α-cristobalite SiO₂(101) with 4.9 single silanols per nm²", "note": "4f7/2 of W in W(NtBu)2(NMe2)2 (which has no bond to the surface), bonded to 4 N; its sort is unchecked against measurements", "r²SCAN": 39.02, "HSE06": 39.2, "PBEsol": 38.72}, {"member": "α-cristobalite SiO₂(101) with 2.4 OSiMe₃ and 2.4 OH per nm²", "note": "4f7/2 of W in W(NtBu)2(NMe2)2 (which has no bond to the surface), bonded to 4 N; its sort is unchecked against measurements", "r²SCAN": 37.5, "HSE06": 37.66, "PBEsol": 37.19}], "agreement": {"margin": 0.1, "all methods": {"on_each_member's_sign": {"agree": 2, "disagree": 0}, "on_each_pair's_order": {"agree": 1, "disagree": 0}}, "HSE06 against r²SCAN": {"on_each_member's_sign": {"agree": 2, "disagree": 0}, "on_each_pair's_order": {"agree": 1, "disagree": 0}, "mean_difference": 0.17, "mean_absolute_difference_as_percent_of_the_mean_size": 0.4, "mean_absolute_difference_in_changes_between_members_as_percent_of_their_mean_size": 1.3}, "PBEsol against r²SCAN": {"on_each_member's_sign": {"agree": 2, "disagree": 0}, "on_each_pair's_order": {"agree": 1, "disagree": 0}, "mean_difference": -0.305, "mean_absolute_difference_as_percent_of_the_mean_size": 0.8, "mean_absolute_difference_in_changes_between_members_as_percent_of_their_mean_size": 0.7}}}, {"quantity": "shift from free W(NtBu)2(NMe2)2's W bonded to 4 N, in eV", "methods_and_checks": ["Plane-wave PAW DFT in VASP 6.6.1, as the difference of total energies with and without a core hole, corrected on a surface for the hole's periodic images. Each functional takes the same structure, which r²SCAN+rVV10 in our DFT code relaxed, mostly from a learned potential's proposal. Each element's binding energies are tied to one measured line, so the functionals' agreement on their size shows little, and it's their changes between members that test them. The runs have a frozen core, and on our test molecules r²SCAN's 2p shifts of Al, Si, P and S were on average 6 to 7% larger than all-electron PySCF's, by up to 0.6 eV, and some metals' were off by as large a share or more. A small shift whose initial- and final-state parts nearly cancel can be off by a larger one. A member with unlike atoms of an element gives the sort that its note names. Unless the quantity names an element, that atom can be of another element from one member to the next, as the one that binds comes first. Outside metals each face has its own zero, its vacuum level, so a change of binding energy between faces includes that of their potentials, and spectra wouldn't show it as it stands. Members can differ in their site and coverage, and their own records have the known errors."], "members": [{"member": "α-cristobalite SiO₂(101) with 4.9 single silanols per nm²", "note": "4f7/2 of W in W(NtBu)2(NMe2)2 (which has no bond to the surface), bonded to 4 N; counted from free W(NtBu)2(NMe2)2's W bonded to 4 N; its sort is unchecked against measurements", "r²SCAN": 0.88, "HSE06": 0.89, "PBEsol": 0.86}, {"member": "α-cristobalite SiO₂(101) with 2.4 OSiMe₃ and 2.4 OH per nm²", "note": "4f7/2 of W in W(NtBu)2(NMe2)2 (which has no bond to the surface), bonded to 4 N; counted from free W(NtBu)2(NMe2)2's W bonded to 4 N; its sort is unchecked against measurements", "r²SCAN": -0.65, "HSE06": -0.65, "PBEsol": -0.68}], "agreement": {"margin": 0.1, "all methods": {"on_each_member's_sign": {"agree": 2, "disagree": 0}, "on_each_pair's_order": {"agree": 1, "disagree": 0}}, "HSE06 against r²SCAN": {"on_each_member's_sign": {"agree": 2, "disagree": 0}, "on_each_pair's_order": {"agree": 1, "disagree": 0}, "mean_difference": 0.005, "mean_absolute_difference_as_percent_of_the_mean_size": 0.7, "mean_absolute_difference_in_changes_between_members_as_percent_of_their_mean_size": 0.7}, "PBEsol against r²SCAN": {"on_each_member's_sign": {"agree": 2, "disagree": 0}, "on_each_pair's_order": {"agree": 1, "disagree": 0}, "mean_difference": -0.025, "mean_absolute_difference_as_percent_of_the_mean_size": 3.3, "mean_absolute_difference_in_changes_between_members_as_percent_of_their_mean_size": 0.7}}}, {"quantity": "N 1s binding energy from the clean face's vacuum level, in eV", "methods_and_checks": ["Plane-wave PAW DFT in VASP 6.6.1, as the difference of total energies with and without a core hole, corrected on a surface for the hole's periodic images. Each functional takes the same structure, which r²SCAN+rVV10 in our DFT code relaxed, mostly from a learned potential's proposal. Each element's binding energies are tied to one measured line, so the functionals' agreement on their size shows little, and it's their changes between members that test them. The runs have a frozen core, and on our test molecules r²SCAN's 2p shifts of Al, Si, P and S were on average 6 to 7% larger than all-electron PySCF's, by up to 0.6 eV, and some metals' were off by as large a share or more. A small shift whose initial- and final-state parts nearly cancel can be off by a larger one. A member with unlike atoms of an element gives the sort that its note names. Unless the quantity names an element, that atom can be of another element from one member to the next, as the one that binds comes first. Outside metals each face has its own zero, its vacuum level, so a change of binding energy between faces includes that of their potentials, and spectra wouldn't show it as it stands. Members can differ in their site and coverage, and their own records have the known errors."], "members": [{"member": "α-cristobalite SiO₂(101) with 4.9 single silanols per nm²", "note": "1s of N in W(NtBu)2(NMe2)2 (which has no bond to the surface), bonded to 2 C and W; its sort is unchecked against measurements", "r²SCAN": 404.08, "HSE06": 404.15, "PBEsol": 404.24}, {"member": "α-cristobalite SiO₂(101) with 2.4 OSiMe₃ and 2.4 OH per nm²", "note": "1s of N in W(NtBu)2(NMe2)2 (which has no bond to the surface), bonded to 2 C and W; its sort is unchecked against measurements", "r²SCAN": 402.47, "HSE06": 402.49, "PBEsol": 402.61}], "agreement": {"margin": 0.1, "all methods": {"on_each_member's_sign": {"agree": 2, "disagree": 0}, "on_each_pair's_order": {"agree": 1, "disagree": 0}}, "HSE06 against r²SCAN": {"on_each_member's_sign": {"agree": 2, "disagree": 0}, "on_each_pair's_order": {"agree": 1, "disagree": 0}, "mean_difference": 0.045, "mean_absolute_difference_as_percent_of_the_mean_size": 0.0, "mean_absolute_difference_in_changes_between_members_as_percent_of_their_mean_size": 3.1}, "PBEsol against r²SCAN": {"on_each_member's_sign": {"agree": 2, "disagree": 0}, "on_each_pair's_order": {"agree": 1, "disagree": 0}, "mean_difference": 0.15, "mean_absolute_difference_as_percent_of_the_mean_size": 0.0, "mean_absolute_difference_in_changes_between_members_as_percent_of_their_mean_size": 1.2}}}, {"quantity": "shift from free W(NtBu)2(NMe2)2's N bonded to 2 C and W, in eV", "methods_and_checks": ["Plane-wave PAW DFT in VASP 6.6.1, as the difference of total energies with and without a core hole, corrected on a surface for the hole's periodic images. Each functional takes the same structure, which r²SCAN+rVV10 in our DFT code relaxed, mostly from a learned potential's proposal. Each element's binding energies are tied to one measured line, so the functionals' agreement on their size shows little, and it's their changes between members that test them. The runs have a frozen core, and on our test molecules r²SCAN's 2p shifts of Al, Si, P and S were on average 6 to 7% larger than all-electron PySCF's, by up to 0.6 eV, and some metals' were off by as large a share or more. A small shift whose initial- and final-state parts nearly cancel can be off by a larger one. A member with unlike atoms of an element gives the sort that its note names. Unless the quantity names an element, that atom can be of another element from one member to the next, as the one that binds comes first. Outside metals each face has its own zero, its vacuum level, so a change of binding energy between faces includes that of their potentials, and spectra wouldn't show it as it stands. Members can differ in their site and coverage, and their own records have the known errors."], "members": [{"member": "α-cristobalite SiO₂(101) with 4.9 single silanols per nm²", "note": "1s of N in W(NtBu)2(NMe2)2 (which has no bond to the surface), bonded to 2 C and W; counted from free W(NtBu)2(NMe2)2's N bonded to 2 C and W; its sort is unchecked against measurements", "r²SCAN": 0.76, "HSE06": 0.77, "PBEsol": 0.74}, {"member": "α-cristobalite SiO₂(101) with 2.4 OSiMe₃ and 2.4 OH per nm²", "note": "1s of N in W(NtBu)2(NMe2)2 (which has no bond to the surface), bonded to 2 C and W; counted from free W(NtBu)2(NMe2)2's N bonded to 2 C and W; its sort is unchecked against measurements", "r²SCAN": -0.85, "HSE06": -0.89, "PBEsol": -0.88}], "agreement": {"margin": 0.1, "all methods": {"on_each_member's_sign": {"agree": 2, "disagree": 0}, "on_each_pair's_order": {"agree": 1, "disagree": 0}}, "HSE06 against r²SCAN": {"on_each_member's_sign": {"agree": 2, "disagree": 0}, "on_each_pair's_order": {"agree": 1, "disagree": 0}, "mean_difference": -0.015, "mean_absolute_difference_as_percent_of_the_mean_size": 3.1, "mean_absolute_difference_in_changes_between_members_as_percent_of_their_mean_size": 3.1}, "PBEsol against r²SCAN": {"on_each_member's_sign": {"agree": 2, "disagree": 0}, "on_each_pair's_order": {"agree": 1, "disagree": 0}, "mean_difference": -0.025, "mean_absolute_difference_as_percent_of_the_mean_size": 3.1, "mean_absolute_difference_in_changes_between_members_as_percent_of_their_mean_size": 0.6}}}, {"quantity": "C 1s binding energy from the clean face's vacuum level, in eV", "methods_and_checks": ["Plane-wave PAW DFT in VASP 6.6.1, as the difference of total energies with and without a core hole, corrected on a surface for the hole's periodic images. Each functional takes the same structure, which r²SCAN+rVV10 in our DFT code relaxed, mostly from a learned potential's proposal. Each element's binding energies are tied to one measured line, so the functionals' agreement on their size shows little, and it's their changes between members that test them. The runs have a frozen core, and on our test molecules r²SCAN's 2p shifts of Al, Si, P and S were on average 6 to 7% larger than all-electron PySCF's, by up to 0.6 eV, and some metals' were off by as large a share or more. A small shift whose initial- and final-state parts nearly cancel can be off by a larger one. A member with unlike atoms of an element gives the sort that its note names. Unless the quantity names an element, that atom can be of another element from one member to the next, as the one that binds comes first. Outside metals each face has its own zero, its vacuum level, so a change of binding energy between faces includes that of their potentials, and spectra wouldn't show it as it stands. Members can differ in their site and coverage, and their own records have the known errors."], "members": [{"member": "α-cristobalite SiO₂(101) with 4.9 single silanols per nm²", "note": "1s of C in W(NtBu)2(NMe2)2 (which has no bond to the surface), bonded to 3 H and N; its sort is unchecked against measurements", "r²SCAN": 291.27, "HSE06": 291.3, "PBEsol": 291.2}, {"member": "α-cristobalite SiO₂(101) with 2.4 OSiMe₃ and 2.4 OH per nm²", "note": "1s of C in W(NtBu)2(NMe2)2 (which has no bond to the surface), bonded to 3 H and N; its sort is unchecked against measurements", "r²SCAN": 289.96, "HSE06": 289.98, "PBEsol": 289.89}], "agreement": {"margin": 0.1, "all methods": {"on_each_member's_sign": {"agree": 2, "disagree": 0}, "on_each_pair's_order": {"agree": 1, "disagree": 0}}, "HSE06 against r²SCAN": {"on_each_member's_sign": {"agree": 2, "disagree": 0}, "on_each_pair's_order": {"agree": 1, "disagree": 0}, "mean_difference": 0.025, "mean_absolute_difference_as_percent_of_the_mean_size": 0.0, "mean_absolute_difference_in_changes_between_members_as_percent_of_their_mean_size": 0.8}, "PBEsol against r²SCAN": {"on_each_member's_sign": {"agree": 2, "disagree": 0}, "on_each_pair's_order": {"agree": 1, "disagree": 0}, "mean_difference": -0.07, "mean_absolute_difference_as_percent_of_the_mean_size": 0.0, "mean_absolute_difference_in_changes_between_members_as_percent_of_their_mean_size": 0.0}}}, {"quantity": "shift from free W(NtBu)2(NMe2)2's C bonded to 3 H and N, in eV", "methods_and_checks": ["Plane-wave PAW DFT in VASP 6.6.1, as the difference of total energies with and without a core hole, corrected on a surface for the hole's periodic images. Each functional takes the same structure, which r²SCAN+rVV10 in our DFT code relaxed, mostly from a learned potential's proposal. Each element's binding energies are tied to one measured line, so the functionals' agreement on their size shows little, and it's their changes between members that test them. The runs have a frozen core, and on our test molecules r²SCAN's 2p shifts of Al, Si, P and S were on average 6 to 7% larger than all-electron PySCF's, by up to 0.6 eV, and some metals' were off by as large a share or more. A small shift whose initial- and final-state parts nearly cancel can be off by a larger one. A member with unlike atoms of an element gives the sort that its note names. Unless the quantity names an element, that atom can be of another element from one member to the next, as the one that binds comes first. Outside metals each face has its own zero, its vacuum level, so a change of binding energy between faces includes that of their potentials, and spectra wouldn't show it as it stands. Members can differ in their site and coverage, and their own records have the known errors."], "members": [{"member": "α-cristobalite SiO₂(101) with 4.9 single silanols per nm²", "note": "1s of C in W(NtBu)2(NMe2)2 (which has no bond to the surface), bonded to 3 H and N; counted from free W(NtBu)2(NMe2)2's C bonded to 3 H and N; its sort is unchecked against measurements", "r²SCAN": 0.4, "HSE06": 0.41, "PBEsol": 0.37}, {"member": "α-cristobalite SiO₂(101) with 2.4 OSiMe₃ and 2.4 OH per nm²", "note": "1s of C in W(NtBu)2(NMe2)2 (which has no bond to the surface), bonded to 3 H and N; counted from free W(NtBu)2(NMe2)2's C bonded to 3 H and N; its sort is unchecked against measurements", "r²SCAN": -0.91, "HSE06": -0.91, "PBEsol": -0.94}], "agreement": {"margin": 0.1, "all methods": {"on_each_member's_sign": {"agree": 2, "disagree": 0}, "on_each_pair's_order": {"agree": 1, "disagree": 0}}, "HSE06 against r²SCAN": {"on_each_member's_sign": {"agree": 2, "disagree": 0}, "on_each_pair's_order": {"agree": 1, "disagree": 0}, "mean_difference": 0.005, "mean_absolute_difference_as_percent_of_the_mean_size": 0.8, "mean_absolute_difference_in_changes_between_members_as_percent_of_their_mean_size": 0.8}, "PBEsol against r²SCAN": {"on_each_member's_sign": {"agree": 2, "disagree": 0}, "on_each_pair's_order": {"agree": 1, "disagree": 0}, "mean_difference": -0.03, "mean_absolute_difference_as_percent_of_the_mean_size": 4.6, "mean_absolute_difference_in_changes_between_members_as_percent_of_their_mean_size": 0.0}}}, {"quantity": "shift from free W(NtBu)2(NMe2)2's N bonded to C and W, in eV", "methods_and_checks": ["Plane-wave PAW DFT in VASP 6.6.1, as the difference of total energies with and without a core hole, corrected on a surface for the hole's periodic images. Each functional takes the same structure, which r²SCAN+rVV10 in our DFT code relaxed, mostly from a learned potential's proposal. Each element's binding energies are tied to one measured line, so the functionals' agreement on their size shows little, and it's their changes between members that test them. The runs have a frozen core, and on our test molecules r²SCAN's 2p shifts of Al, Si, P and S were on average 6 to 7% larger than all-electron PySCF's, by up to 0.6 eV, and some metals' were off by as large a share or more. A small shift whose initial- and final-state parts nearly cancel can be off by a larger one. A member with unlike atoms of an element gives the sort that its note names. Unless the quantity names an element, that atom can be of another element from one member to the next, as the one that binds comes first. Outside metals each face has its own zero, its vacuum level, so a change of binding energy between faces includes that of their potentials, and spectra wouldn't show it as it stands. Members can differ in their site and coverage, and their own records have the known errors."], "members": [{"member": "α-cristobalite SiO₂(101) with 4.9 single silanols per nm²", "note": "1s of N in W(NtBu)2(NMe2)2 (which has no bond to the surface), bonded to C and W; counted from free W(NtBu)2(NMe2)2's N bonded to C and W; its sort is unchecked against measurements", "r²SCAN": 0.9, "HSE06": 0.92, "PBEsol": 0.86}, {"member": "α-cristobalite SiO₂(101) with 2.4 OSiMe₃ and 2.4 OH per nm²", "note": "1s of N in W(NtBu)2(NMe2)2 (which has no bond to the surface), bonded to C and W; counted from free W(NtBu)2(NMe2)2's N bonded to C and W; its sort is unchecked against measurements", "r²SCAN": -0.76, "HSE06": -0.75, "PBEsol": -0.8}], "agreement": {"margin": 0.1, "all methods": {"on_each_member's_sign": {"agree": 2, "disagree": 0}, "on_each_pair's_order": {"agree": 1, "disagree": 0}}, "HSE06 against r²SCAN": {"on_each_member's_sign": {"agree": 2, "disagree": 0}, "on_each_pair's_order": {"agree": 1, "disagree": 0}, "mean_difference": 0.015, "mean_absolute_difference_as_percent_of_the_mean_size": 1.8, "mean_absolute_difference_in_changes_between_members_as_percent_of_their_mean_size": 0.6}, "PBEsol against r²SCAN": {"on_each_member's_sign": {"agree": 2, "disagree": 0}, "on_each_pair's_order": {"agree": 1, "disagree": 0}, "mean_difference": -0.04, "mean_absolute_difference_as_percent_of_the_mean_size": 4.8, "mean_absolute_difference_in_changes_between_members_as_percent_of_their_mean_size": 0.0}}}, {"quantity": "shift from free W(NtBu)2(NMe2)2's C bonded to N and 3 C, in eV", "methods_and_checks": ["Plane-wave PAW DFT in VASP 6.6.1, as the difference of total energies with and without a core hole, corrected on a surface for the hole's periodic images. Each functional takes the same structure, which r²SCAN+rVV10 in our DFT code relaxed, mostly from a learned potential's proposal. Each element's binding energies are tied to one measured line, so the functionals' agreement on their size shows little, and it's their changes between members that test them. The runs have a frozen core, and on our test molecules r²SCAN's 2p shifts of Al, Si, P and S were on average 6 to 7% larger than all-electron PySCF's, by up to 0.6 eV, and some metals' were off by as large a share or more. A small shift whose initial- and final-state parts nearly cancel can be off by a larger one. A member with unlike atoms of an element gives the sort that its note names. Unless the quantity names an element, that atom can be of another element from one member to the next, as the one that binds comes first. Outside metals each face has its own zero, its vacuum level, so a change of binding energy between faces includes that of their potentials, and spectra wouldn't show it as it stands. Members can differ in their site and coverage, and their own records have the known errors."], "members": [{"member": "α-cristobalite SiO₂(101) with 4.9 single silanols per nm²", "note": "1s of C in W(NtBu)2(NMe2)2 (which has no bond to the surface), bonded to N and 3 C; counted from free W(NtBu)2(NMe2)2's C bonded to N and 3 C; its sort is unchecked against measurements", "r²SCAN": 0.52, "HSE06": 0.52, "PBEsol": 0.49}, {"member": "α-cristobalite SiO₂(101) with 2.4 OSiMe₃ and 2.4 OH per nm²", "note": "1s of C in W(NtBu)2(NMe2)2 (which has no bond to the surface), bonded to N and 3 C; counted from free W(NtBu)2(NMe2)2's C bonded to N and 3 C; its sort is unchecked against measurements", "r²SCAN": -0.58, "HSE06": -0.58, "PBEsol": -0.61}], "agreement": {"margin": 0.1, "all methods": {"on_each_member's_sign": {"agree": 2, "disagree": 0}, "on_each_pair's_order": {"agree": 1, "disagree": 0}}, "HSE06 against r²SCAN": {"on_each_member's_sign": {"agree": 2, "disagree": 0}, "on_each_pair's_order": {"agree": 1, "disagree": 0}, "mean_difference": 0.0, "mean_absolute_difference_as_percent_of_the_mean_size": 0.0, "mean_absolute_difference_in_changes_between_members_as_percent_of_their_mean_size": 0.0}, "PBEsol against r²SCAN": {"on_each_member's_sign": {"agree": 2, "disagree": 0}, "on_each_pair's_order": {"agree": 1, "disagree": 0}, "mean_difference": -0.03, "mean_absolute_difference_as_percent_of_the_mean_size": 5.5, "mean_absolute_difference_in_changes_between_members_as_percent_of_their_mean_size": 0.0}}}, {"quantity": "shift from free W(NtBu)2(NMe2)2's C bonded to 3 H and C, in eV", "methods_and_checks": ["Plane-wave PAW DFT in VASP 6.6.1, as the difference of total energies with and without a core hole, corrected on a surface for the hole's periodic images. Each functional takes the same structure, which r²SCAN+rVV10 in our DFT code relaxed, mostly from a learned potential's proposal. Each element's binding energies are tied to one measured line, so the functionals' agreement on their size shows little, and it's their changes between members that test them. The runs have a frozen core, and on our test molecules r²SCAN's 2p shifts of Al, Si, P and S were on average 6 to 7% larger than all-electron PySCF's, by up to 0.6 eV, and some metals' were off by as large a share or more. A small shift whose initial- and final-state parts nearly cancel can be off by a larger one. A member with unlike atoms of an element gives the sort that its note names. Unless the quantity names an element, that atom can be of another element from one member to the next, as the one that binds comes first. Outside metals each face has its own zero, its vacuum level, so a change of binding energy between faces includes that of their potentials, and spectra wouldn't show it as it stands. Members can differ in their site and coverage, and their own records have the known errors."], "members": [{"member": "α-cristobalite SiO₂(101) with 4.9 single silanols per nm²", "note": "1s of C in W(NtBu)2(NMe2)2 (which has no bond to the surface), bonded to 3 H and C; counted from free W(NtBu)2(NMe2)2's C bonded to 3 H and C; its sort is unchecked against measurements", "r²SCAN": 0.54, "HSE06": 0.55, "PBEsol": 0.52}, {"member": "α-cristobalite SiO₂(101) with 2.4 OSiMe₃ and 2.4 OH per nm²", "note": "1s of C in W(NtBu)2(NMe2)2 (which has no bond to the surface), bonded to 3 H and C; counted from free W(NtBu)2(NMe2)2's C bonded to 3 H and C; its sort is unchecked against measurements", "r²SCAN": -0.63, "HSE06": -0.62, "PBEsol": -0.66}], "agreement": {"margin": 0.1, "all methods": {"on_each_member's_sign": {"agree": 2, "disagree": 0}, "on_each_pair's_order": {"agree": 1, "disagree": 0}}, "HSE06 against r²SCAN": {"on_each_member's_sign": {"agree": 2, "disagree": 0}, "on_each_pair's_order": {"agree": 1, "disagree": 0}, "mean_difference": 0.01, "mean_absolute_difference_as_percent_of_the_mean_size": 1.7, "mean_absolute_difference_in_changes_between_members_as_percent_of_their_mean_size": 0.0}, "PBEsol against r²SCAN": {"on_each_member's_sign": {"agree": 2, "disagree": 0}, "on_each_pair's_order": {"agree": 1, "disagree": 0}, "mean_difference": -0.025, "mean_absolute_difference_as_percent_of_the_mean_size": 4.3, "mean_absolute_difference_in_changes_between_members_as_percent_of_their_mean_size": 0.9}}}]}